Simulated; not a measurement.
{"formula": "Am3SbO3", "space_group": "C2/m", "property": "orbital make-up of the electronic states", "method": {"name": "r²SCAN, with Löwdin's projections of the states", "program": "our DFT code", "known_error": "In our tests on 61 crystals, our DFT code and VASP agreed within 0.05 eV on a centre and 1 point on a share nine times in ten, but another choice of orbitals often changes a share by 10 to 60% of itself, and typically moves a centre by 0.1 eV, or by 0.3 for an early metal's d and 0.7 for a metal's p."}, "notes": ["Our DFT code projects the states on free atoms' orbitals, made orthogonal by Löwdin's method, and our own script averages over energy, so counts and shares are approximate.", "A shell's centre is the mean energy of the middle 80% of its filled states, over all its element's atoms, and its marks are the means around their 10% and 90% points. Its count includes its share of the bonds, so a formally empty shell has one too.", "What a shell has below the lowest energy that is counted, as in the 2s bands of N, O and F, is left out, so its count can be short.", "Energies are from the Fermi level, and states are counted down to −12 eV, or −17 for Sb 5s. A shell may have gaps between its marks, so its centre is a mean and needn't be a level. Weight in a distant band can pull a mark far out, and the centre too.", "In reality the 5f states of Am are much changed by spin–orbit coupling and by correlation, which are left out, so their figures are only a rough guide.", "Densities of states are of both spins, and are converged to about 5%, except beside narrow peaks and in dips. Those at the Fermi level are averaged over about 0.1 eV, so beside a steep edge they take in its tail.", "The rest of the states lies in shells that aren't named, such as most elements' outer s, or in no orbital, as between the atoms. Most metals' empty p shells aren't projected on, so their neighbours' counts and shares take in part of that weight.", "The d shell of Am is wide enough to take in part of the neighbours' states, so its weight in the filled states and at the Fermi level can be too high.", "These states are calculated without spin–orbit coupling, which would split Sb 5p.", "The remaining notes are on the crystal's structure and ground state.", "Nearly all the compounds of Am from which the hull is built are copies of like elements' compounds, so a missing competing phase is likelier than usual.", "A partly filled 5f shell has several states in r²SCAN, and a calculation can end in one that is up to 0.1 eV per atom above the lowest, with another gap and another ranking of the magnetic orders. In our tests, r²SCAN's volumes for metals with moments on americium ran from 4 to 15% too large. In our tests against measurement, r²SCAN bound trivalent americium too weakly, by about 0.8 eV for each Am atom, and tetravalent by 0.4. So it can make americium divalent where it really isn't.", "The ground state's moments on americium are the spins alone, without the orbital moments that spin–orbit coupling brings. In trivalent americium, the usual kind, the orbital moment cancels the spin, so americium may really have no moment.", "DFT can miss strong correlation in the 5f bands of americium, so the real states at the Fermi level may be quite different.", "Without a U, r²SCAN can turn an insulating oxide or halide with moments into a metal.", "r²SCAN can give a metal moments that are too large, or that the real one lacks, and can choose the wrong order."], "values": {"filled_shells": {"Am 6d": {"electrons_per_atom": 1.4, "centre_eV": -4.03, "lower_mark_eV": -7.2, "upper_mark_eV": -0.9}, "Am 5f": {"electrons_per_atom": 6.4, "centre_eV": -0.83, "lower_mark_eV": -2.1, "upper_mark_eV": -0.4}, "Sb 5s": {"electrons_per_atom": 1.4, "centre_eV": -8.83, "lower_mark_eV": -9.4, "upper_mark_eV": -6.8}, "Sb 5p": {"electrons_per_atom": 3.4, "centre_eV": -1.86, "lower_mark_eV": -3.1, "upper_mark_eV": -0.7}, "O 2p": {"electrons_per_atom": 4.7, "centre_eV": -4.61, "lower_mark_eV": -5.5, "upper_mark_eV": -3.6}}, "states_at_the_fermi_level_per_eV_per_atom": 0.65, "mean_states_per_eV_per_atom_in_ranges_from_the_fermi_level": {"−1.5 to 0 eV": 1.9, "−0.3 to 0 eV": 0.8, "0 to 0.3 eV": 0.63, "0 to 1.5 eV": 0.29}, "shares_at_the_fermi_level_percent": {"Am 5f": 72, "Sb 5p": 10, "O 2p": 7, "Am 6d": 7, "Sb 5s": 1, "the rest": 3}, "states_at_the_fermi_level_per_eV_per_atom_of_its_element": {"Am 6d": 0.1, "Am 5f": 1.1, "Sb 5s": 0.035, "Sb 5p": 0.47, "O 2p": 0.11}}, "structure": {"cell": {"a": 13.753, "b": 3.867, "c": 12.179, "beta": 119.07}, "sites": [["Am", "4i", 0.1196, 0, 0.4396], ["Am", "4i", 0.1277, 0, 0.8999], ["Am", "4i", 0.343, 0, 0.7946], ["Sb", "4i", 0.383, 0, 0.3246], ["O", "4i", 0.0622, 0, 0.1987], ["O", "4i", 0.3076, 0, 0.5944], ["O", "4i", 0.3293, 0, 0.9794]], "relaxed_in": "r²SCAN", "starting_structure": "a guess, made by putting other elements into another crystal's structure, with its cell estimated from like compounds, by learned potentials and a fit to DFT's volumes"}, "ground_state": {"method": "r²SCAN", "program": "our DFT code", "energy_above_hull_meV_per_atom": 0, "magnetic_order": "ferromagnetic"}, "notes_on_the_results": {"notes": ["Within 1.5 eV of the Fermi level the density of states, per eV and atom and averaged over about 0.1 eV, is highest (4.33) at −0.80 eV. It stays above half of that from −0.97 to −0.53 eV. Unaveraged, it is under 0.002, as in a gap or a very light band, from about +1.47 to +1.67 eV."]}, "run_times": {"this_property": ["Our DFT code, r²SCAN single point with density of states (14 atoms, 10×10×10 k-mesh, 18×18×18 k-mesh for the density of states, spin-polarised): 8.3 min on 16 vCPUs (AMD EPYC)."]}}